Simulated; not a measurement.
{"formula": "SmIr2B2", "space_group": "Fddd", "property": "optical response and colour of a metal", "method": {"name": "r²SCAN", "program": "our DFT code", "known_error": "In our tests on 21 metals, its reflectance near 633 nm missed the measured one by 4 percentage points in the median, but by 19 to 28 in copper, TiN and AuAl₂, and in an earlier test by 38 in VN."}, "notes": ["The spectrum is that of independent particles, without local fields or spin–orbit coupling. The free electrons' damping isn't calculated, but taken as 0.1 eV. The transitions between bands are smeared by 0.1 eV, and their lifetimes, which would smooth peaks and dips, are left out.", "A reflectance is a flat surface's at normal incidence, and the colour is that of its mirror reflection in daylight. They and ε are means over polarisations. The film is free-standing and has that mean ε, and the sunlight is AM1.5G. The sphere is far smaller than the wavelength, and a value for a range is a mean over photon energy. The dip is the lowest clear local minimum from 390 to 750 nm, and its place is only rough.", "The 4f electrons of Sm are held in the core, so every transition from or to them is missing.", "The lowest plasmon is taken as the first energy at which ε₁ rises through zero with an ε₂ under 2, or under 5 if that zero is sharp. The strongest peak of energy loss can lie far higher. Over 8 eV ε₁ often grazes zero, so the plasmon can be many eV wide, and another zero could have counted. Its energy hasn't been tested against measurement.", "The remaining notes are on the crystal's structure and ground state.", "Sm is calculated as trivalent, with its 4f electrons held in the core, so their moment and levels are left out. Its PAW file is pslibrary's, regenerated with an added f projector that was set by agreement with VASP.", "The ground state's values with spin–orbit coupling are our DFT code's without it, plus the changes that VASP finds in r²SCAN, since our DFT code can't add it with our PAW files that hold 4f electrons in the core."], "structure": {"origin_choice": 2, "cell": {"a": 5.98, "b": 9.329, "c": 10.621}, "sites": [["Sm", "8a", 0.125, 0.125, 0.125], ["Ir", "16g", 0.125, 0.125, 0.4954], ["B", "16f", 0.125, 0.445, 0.125]], "relaxed_in": "r²SCAN", "starting_structure": "a calculated one from the Materials Project"}, "values": {"unscreened_plasma_energy_of_free_electrons_eV": 4.06, "least_unscreened_plasma_energy_over_polarisations_eV": 3.39, "polarisation_of_plasmon_and_onset": "along a", "lowest_plasmon_eV": 12.71, "interband_onset_eV": null, "reflectance_percent": {"450 nm": 41, "550 nm": 37, "633 nm": 36, "650 nm": 36}, "permittivity_at_633_nm": {"ε1": 7.8, "ε2": 11}, "dip_in_reflectance": {"wavelength_nm": 680, "reflectance_percent": 35}, "interband_ε2": {"0.5 eV": 48, "0.75 eV": 22, "1 eV": 15, "1.25 eV": 9.7, "1.5 eV": 9.8, "2 eV": 11, "3 eV": 14, "5 eV": 8.1}, "colour_CIELAB": {"L*": 68, "a*": 0, "b*": -4, "C*": 4}, "sunlight_absorbed_by_an_opaque_piece_percent": 52, "daylight_through_a_10_nm_film_percent": 35, "width_of_hyperbolic_range_eV": 0.0, "absorption_of_a_small_sphere_in_water_um2_per_um3": {"400 to 700 nm": 11, "700 to 1350 nm": 10}, "mean_interband_ε2_from_800_to_2500_nm": 18}, "ground_state": {"method": "r²SCAN", "program": "our DFT code", "energy_above_hull_meV_per_atom": 0, "magnetic_order_without_4f_moments": "none"}, "notes_on_the_results": {"notes": ["The free electrons' plasma energy is 4.06 eV (5.0 along a, 3.6 along b and 3.4 along c). The plasmon is given for light polarised along a, where the crystal conducts best. That polarisation's ε₁ first rises through zero at 1.58 eV, but with an ε₂ of 6.9 that is too damped to count as a plasmon. The lowest zero that is sharp, or has little loss, is the plasmon at 12.71 eV.", "Up to 8 eV, the mean ε₂ of the transitions between bands has local peaks of 15 at 3.2 eV and 8.8 at 6.8 eV. For light polarised along a, the ε₂ of the transitions between bands is already over 1 at 0.3 eV, the lowest energy that is looked at, so no onset is given. A clear window, in which it stays under 1 just above the plasmon, is looked for only where the plasmon lies under 5 eV.", "At 633 nm, by axis, ε is 4.7 + 6.6i along a, 8.7 + 8.3i along b and 9.9 + 17i along c. Depending on the polarisation, it reflects 29% along a, 34% along b and 46% along c, a contrast of 17 points.", "Between 0.5 and 5 eV, a small sphere of it in water absorbs with its most prominent peak at 1.41 eV, where its cross-section for each volume is 17 μm² per μm³ and ε is −4.2 + 6.0i for the polarisation that absorbs most. By 5 eV that cross-section has risen further, to 46. The sphere's plasmon needs ε₁ near −3.5 and a small ε₂.", "From 0.83 eV to 1.57 eV, ε₁ is negative for one polarisation and positive for another, and that is the widest of several such stretches. But to count as hyperbolic it has to be larger in size than ε₂ in both, and no such range is 0.05 eV wide. Within that stretch it comes nearest at 1.33 eV, where ε is −7.2 + 6.1i along a, −4.0 + 7.3i along b and 11 + 17i along c."]}, "run_times": {"this_property": ["Our DFT code, r²SCAN single point with independent-particle optics (10 atoms, 384 k-points, 76 empty bands): 47 min on 4 vCPUs (AMD EPYC)."]}}